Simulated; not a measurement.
{"formula": "InGaF4", "space_group": "Cmcm", "property": "spin–orbit splittings at the band edges", "method": {"name": "r²SCAN with spin–orbit coupling", "program": "dft", "known_error": "In our tests on 11 semiconductors with no atom heavier than tellurium, r²SCAN's split-off energies were typically 5% under the measured ones (in Carrier and Wei, arXiv:cond-mat/0403409), while its gaps are usually too narrow, and its spin splittings have had only one test against measurement (Sakano et al., arXiv:1205.3005)."}, "notes": ["The bands, and so the gap, were made self-consistent with spin–orbit coupling, with no atom moved.", "The crystal has an inversion, which with time reversal keeps every level twofold, so no band's spins are split.", "Coordinates of k are in the reciprocal axes of the conventional cell.", "The remaining notes are on the crystal's structure and ground state.", "The gap of a halide in r²SCAN is typically 25 to 35% too narrow, by our tests."], "values": {"r²SCAN_gap_without_the_coupling_eV": 2.98, "r²SCAN_gap_with_the_coupling_eV": 2.97, "valence_top_at": "near k = (0.43, 0.04, 0)", "conduction_bottom_at": "zone-boundary point k = (0, 1, 0)", "valence_spin_splitting_meV": 0, "valence_spin_splitting_coefficient_α_eV_Å": 0, "conduction_spin_splitting_meV": 0, "conduction_spin_splitting_coefficient_α_eV_Å": 0}, "structure": {"cell": {"a": 3.829, "b": 13.172, "c": 7.503}, "sites": [["In", "4c", 0, 0.2729, 0.25], ["Ga", "4a", 0, 0, 0], ["F", "4b", 0, 0.5, 0], ["F", "4c", 0, 0.0336, 0.25], ["F", "8f", 0, 0.1372, 0.5527]], "relaxed_in": "r²SCAN", "starting_structure": "a calculated one, made by putting other elements into a structure from the Materials Project or the Crystallography Open Database and relaxing it with the learned potential PET-OMat"}, "ground_state": {"method": "r²SCAN", "program": "dft", "energy_above_hull_meV_per_atom": 29, "magnetic_order": "none"}, "notes_on_the_results": {"notes": ["Without the coupling, neither edge is a threefold level that lies clear of the other bands, so no split-off energy is given.", "The remaining notes are on the crystal's structure and ground state.", "The crystal lies 29 meV per atom above another structure of this formula, one from OQMD in space group C2/c."]}, "run_times": {"this_property": ["r²SCAN+SOC single point with band energies (12 atoms, 48 k-points, with a search for the band edges over many further k-points): 10 s on 16 vCPUs (AMD EPYC)."]}}